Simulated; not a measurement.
{"formula": "Hf4AuSi4", "space_group": "C2/m", "property": "optical response and colour of a metal", "method": {"name": "r²SCAN", "program": "our DFT code", "known_error": "In our tests on 21 metals, its reflectance near 633 nm missed the measured one by 4 percentage points in the median, but by 19 to 28 in copper, TiN and AuAl₂, and in an earlier test by 38 in VN."}, "notes": ["The spectrum is that of independent particles, without local fields or spin–orbit coupling. The free electrons' damping isn't calculated, but taken as 0.1 eV. The transitions between bands are smeared by 0.1 eV, and their lifetimes, which would smooth peaks and dips, are left out.", "A reflectance is a flat surface's at normal incidence, and the colour is that of its mirror reflection in daylight. They and ε are means over polarisations. The film is free-standing and has that mean ε, and the sunlight is AM1.5G. The sphere is far smaller than the wavelength, and a value for a range is a mean over photon energy.", "The lowest plasmon is taken as the first energy at which ε₁ rises through zero with an ε₂ under 2, or under 5 if that zero is sharp. The strongest peak of energy loss can lie far higher. Over 8 eV ε₁ often grazes zero, so the plasmon can be many eV wide, and another zero could have counted. Its energy hasn't been tested against measurement."], "values": {"unscreened_plasma_energy_of_free_electrons_eV": 3.19, "least_unscreened_plasma_energy_over_polarisations_eV": 3.03, "polarisation_of_plasmon_and_onset": "in the direction in which the crystal conducts best", "lowest_plasmon_eV": 18.6, "interband_onset_eV": null, "reflectance_percent": {"450 nm": 47, "550 nm": 48, "633 nm": 50, "650 nm": 51}, "permittivity_at_633_nm": {"ε1": 3.7, "ε2": 19}, "interband_ε2": {"0.5 eV": 28, "0.75 eV": 34, "1 eV": 35, "1.25 eV": 32, "1.5 eV": 25, "2 eV": 19, "3 eV": 15, "5 eV": 12}, "colour_CIELAB": {"L*": 75, "a*": 1, "b*": 1, "C*": 2}, "sunlight_absorbed_by_an_opaque_piece_percent": 47, "daylight_through_a_10_nm_film_percent": 25, "width_of_hyperbolic_range_eV": 0.0, "absorption_of_a_small_sphere_in_water_um2_per_um3": {"400 to 700 nm": 13, "700 to 1350 nm": 4.7}, "mean_interband_ε2_from_800_to_2500_nm": 31}, "structure": {"cell": {"a": 9.756, "b": 3.799, "c": 8.813, "beta": 110.73}, "sites": [["Hf", "4i", 0.1072, 0, 0.3836], ["Hf", "4i", 0.2463, 0, 0.8376], ["Au", "2a", 0, 0, 0], ["Si", "4i", 0.3833, 0, 0.3887], ["Si", "4i", 0.4579, 0, 0.1606]], "relaxed_in": "r²SCAN", "starting_structure": "a guess, made by putting other elements into another crystal's structure, and relaxing or resizing it with learned potentials"}, "ground_state": {"method": "r²SCAN", "program": "our DFT code", "energy_above_hull_meV_per_atom": 12, "magnetic_order": "none"}, "repeats": [{"of": "a metal's optical spectrum", "report": ["Where the record gives no value, any figure that this repeat has for it isn't a value either.", "Optical spectrum by independent particles, in VASP with r²SCAN, on the structure that r²SCAN relaxed in our DFT code, without local fields or spin–orbit coupling. It takes from our DFT code what the highest bands add to ε₁. The free electrons' damping isn't calculated, but taken as 0.1 eV. VASP smears the transitions by 0.25 eV, against 0.1 in our DFT code, so more of the lowest ones' absorption can show at 0.5 eV.", "The free electrons' plasma energy is 3.14 eV (3.4 at 28° from c, 3.0 along b and 3.0 at 49° from a). The plasmon is given for light polarised in the direction in which the crystal conducts best. That polarisation's ε₁ first rises through zero at 0.51 eV, but with an ε₂ of 42 that is too damped to count as a plasmon. The lowest zero that is sharp, or has little loss, is the plasmon at 18.20 eV.", "The transitions between bands give a mean ε₂ of 38 at 0.5 eV, 36 at 1 eV, 19 at 2 eV, 15 at 3 eV and 12 at 5 eV. For light polarised in the direction in which the crystal conducts best, their ε₂ is already over 1 at 0.3 eV, the lowest energy that is looked at, so no onset is given. A clear window, in which it stays under 1 just above the plasmon, is looked for only where the plasmon lies under 5 eV.", "At 633 nm (1.96 eV) the mean ε is 3.9 + 20i, which carries no surface plasmon at this wavelength, so that the quality −ε₁/ε₂ counts as 0, and a flat surface reflects 50%, as a mean over polarisations. With the polarisation, the reflectance runs from 48 to 54%, a contrast of 5 points by the unrounded values.", "It reflects 47% at 450 nm, 48% at 550 nm and 51% at 650 nm. In daylight that is a lightness L* of 75, with a* = 1 (red is positive and green negative) and b* = 2 (yellow is positive and blue negative), for a chroma of 2.", "An opaque piece absorbs 47% of sunlight (AM1.5G), and a free film 10 nm thick, with its ε averaged over directions, would pass 25% of daylight.", "A sphere of it in water, far smaller than the wavelength, has a cross-section for absorption, in μm² for each μm³, of 13 from 400 to 700 nm and 4.9 from 700 to 1350 nm, as means over photon energy. It has no strong, clear peak between 0.5 and 5 eV, but rises to 40 by 5 eV. The sphere's plasmon needs ε₁ near −3.5 and a small ε₂.", "From 800 to 2500 nm the transitions between bands give a mean ε₂ of 33. Within that range their ε₂ is 38 at 0.5 eV, 37 at 0.75 eV, 36 at 1 eV, 30 at 1.25 eV and 24 at 1.5 eV.", "From 3.96 eV to 5.75 eV, ε₁ is negative for one polarisation and positive for another, and that is the widest of several such stretches. But to count as hyperbolic it has to be larger in size than ε₂ in both, and no such range is 0.05 eV wide. Within that stretch it comes nearest at 5.11 eV, where ε is −1.0 + 11i nearly perpendicular to the ab plane and 1.2 + 12i along b.", "These values are from the mean of the spectra on several k-meshes, whose plasma energies are 3.1, 3.1 and 3.2 eV."]}], "notes_on_the_results": {"notes": ["The free electrons' plasma energy is 3.19 eV (3.4 at 33° from a, 3.2 along b and 3.0 at 54° from c). The plasmon is given for light polarised in the direction in which the crystal conducts best. That polarisation's ε₁ first rises through zero at 0.52 eV, but with an ε₂ of 30 that is too damped to count as a plasmon. The lowest zero that is sharp, or has little loss, is the plasmon at 18.60 eV.", "Up to 8 eV, the mean ε₂ of the transitions between bands has a local peak of 35 at 1.0 eV. For light polarised in the direction in which the crystal conducts best, the ε₂ of the transitions between bands is already over 1 at 0.3 eV, the lowest energy that is looked at, so no onset is given. A clear window, in which it stays under 1 just above the plasmon, is looked for only where the plasmon lies under 5 eV.", "At 633 nm, depending on the polarisation, the reflectance runs from 48 to 54%, a contrast of 6 points.", "The absorption of a small sphere of it in water has no strong, clear peak between 0.5 and 5 eV, but rises to 40 μm² per μm³ by 5 eV. The sphere's plasmon needs ε₁ near −3.5 and a small ε₂.", "From 4.45 eV to 5.82 eV, ε₁ is negative for one polarisation and positive for another, and that is the widest of several such stretches. But to count as hyperbolic it has to be larger in size than ε₂ in both, and no such range is 0.05 eV wide. Within that stretch it comes nearest at 4.92 eV, where ε is −1.3 + 11i at 6° from c and 2.0 + 12i along b."]}, "run_times": {"this_property": ["Our DFT code, r²SCAN single point with independent-particle optics (9 atoms, 400 k-points, 100-point k-mesh for the optics, 136 bands, k·p interpolation between the k-points): 2.0 min on 4 vCPUs (AMD EPYC)."]}}